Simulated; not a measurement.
{"formula": "Ti2CoPd", "space_group": "P4/mmm", "property": "plasma frequency and Fermi velocity", "method": {"name": "r²SCAN", "program": "The DFT code and BoltzTraP2 26.3.1", "known_error": "In our tests on 28 metals, its plasma frequencies missed the measured ones by 13% in the median and were mostly too high, most of all in the magnets Fe and FeSn, at 1.7 and 2.6 times the measured."}, "notes": ["BoltzTraP2 interpolated the bands from 2783 irreducible k-points. The sums over the Fermi surface are at 300 K, without spin–orbit coupling. The plasma frequency is Drude's, unscreened. All electrons are taken to have one mean free path λ, which isn't calculated. Correlations that make electrons heavier are left out.", "These are the figures of the magnetic order that is given, and can change much with that order.", "The remaining notes are on the crystal's structure and ground state.", "r²SCAN puts the magnetic metals Cr, Fe and Co too low in energy beside many of their compounds, so one that has been made can seem unstable, most of all where that element is among its competing phases.", "r²SCAN can give a metal moments that are too large, or that the real one lacks, and can choose the wrong order."], "caution": "The crystal's structure or ground state is in some doubt; see the notes after the results.", "structure": {"cell": {"a": 3.056, "c": 6.241}, "sites": [["Ti", "2g", 0, 0, 0.2328], ["Co", "1c", 0.5, 0.5, 0], ["Pd", "1d", 0.5, 0.5, 0.5]], "relaxed_in": "r²SCAN", "starting_structure": "a calculated one from the Alexandria database"}, "values": {"plasma_frequency_eV": 4.05, "rms_fermi_velocity_1e5_m_per_s": 3.1, "resistivity_times_mean_free_path_1e-16_ohm_m2": 9.98, "lowest_plasma_frequency_eV": 2.44, "highest_plasma_frequency_eV": 4.64, "resistivity_times_mean_free_path_along_best_axis_1e-16_ohm_m2": 7.71, "resistivity_times_mean_free_path_along_worst_axis_1e-16_ohm_m2": 24.1}, "ground_state": {"method": "r²SCAN", "program": "dft", "energy_above_hull_meV_per_atom": 45, "magnetic_order": "antiferromagnetic"}, "notes_on_the_results": {"notes": ["The plasma frequency is 4.64 eV in the ab plane and 2.44 along c, with a root mean square of 4.05. On their own k-mesh, these sums have 0.95 states per eV and atom at the Fermi level.", "The resistivity times λ is 7.71 × 10⁻¹⁶ Ω m² in the ab plane and 24.1 along c, with a harmonic mean of 9.98.", "The remaining notes are on the crystal's structure and ground state.", "The crystal's relaxation moved far from the starting structure."]}, "run_times": {"this_property": ["r²SCAN single point with band energies, 14 runs (8 atoms, 864 k-points, spin-polarised): from 19 s (bands at 544 k-points) to 74 s (bands at 320 k-points) on 16 vCPUs, summing to 6.6 min.", "BoltzTraP2, band interpolation and Boltzmann transport, 5 runs (8 atoms, 16 bands): from 7 s (180 irreducible k-points) to 64 s (2,783 irreducible k-points) on 4 vCPUs (AMD EPYC), summing to 98 s.", "Together these used 1.9 vCPU-hours."]}}